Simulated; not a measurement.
{"formula": "K2WO2(P2O7)", "space_group": "C2/c", "property": "electric field gradients and quadrupole couplings", "method": {"name": "r²SCAN", "program": "dft", "known_error": "In our tests on 74 crystals, 83 quadrupole couplings of various elements lay typically 10% from the measured ones, and within 25% four times in five, though small ones can be far off."}, "notes": ["The gradients are for atoms at rest. Vzz is the tensor's principal value of largest size. A coupling is the size of eQVzz/h, for the isotope's tabulated quadrupole moment Q (Stone, IAEA, INDC(NDS)-0833, 2021). A site's number counts its element's sites in the structure's order.", "Spin–orbit coupling is left out, which can move the gradients at and beside W. In our tests it moved some heavy elements' by next to nothing, and Bi's in Bi₂Se₃ by over half.", "We haven't compared a gradient at W with measurement, so the known error doesn't cover it.", "The remaining notes are on the crystal's structure and ground state.", "In a wide-gap oxide of Ti, V, Nb, Ta, Mo or W, the gap in r²SCAN is typically 0 to 15% below the measured edge of absorption, by our tests."], "caution": "Some of these results are doubtful; see the notes after them.", "structure": {"cell": {"a": 13.823, "b": 8.046, "c": 15.489, "beta": 98.85}, "sites": [["K", "8f", 0.1467, 0.1612, 0.2384], ["K", "8f", 0.1462, 0.0778, 0.975], ["W", "8f", 0.1148, 0.3536, 0.6359], ["P", "8f", 0.037, 0.3042, 0.4229], ["P", "8f", 0.1282, 0.4159, 0.845], ["O", "8f", 0.0257, 0.1521, 0.3677], ["O", "8f", 0.0365, 0.3187, 0.856], ["O", "8f", 0.0529, 0.4144, 0.0831], ["O", "8f", 0.0719, 0.2534, 0.5193], ["O", "8f", 0.121, 0.478, 0.7488], ["O", "8f", 0.1265, 0.4125, 0.3982], ["O", "8f", 0.1475, 0.1671, 0.687], ["O", "8f", 0.2217, 0.3314, 0.8793], ["O", "8f", 0.226, 0.4255, 0.6129]], "relaxed_in": "r²SCAN", "starting_structure": "a calculated one from the Materials Project"}, "values": {"sites": {"K1": {"Vzz_1e21_V_per_m2": 0.92, "asymmetry": 0.32, "Vzz_axis": "towards a neighbouring O", "isotope": "39K", "quadrupole_coupling_size_MHz": 1.34, "highest_NQR_line_MHz": 0.684}, "K2": {"Vzz_1e21_V_per_m2": -1.1, "asymmetry": 0.47, "Vzz_axis": "towards a neighbouring O", "isotope": "39K", "quadrupole_coupling_size_MHz": 1.6, "highest_NQR_line_MHz": 0.831}, "W": {"Vzz_1e21_V_per_m2": 22.2, "asymmetry": 0.77}, "P1": {"Vzz_1e21_V_per_m2": -5.67, "asymmetry": 0.86}, "P2": {"Vzz_1e21_V_per_m2": -5.92, "asymmetry": 0.85}, "O1": {"Vzz_1e21_V_per_m2": 7.31, "asymmetry": 0.1, "isotope": "17O", "quadrupole_coupling_size_MHz": 4.53, "highest_NQR_line_MHz": 1.35}, "O2": {"Vzz_1e21_V_per_m2": 9.46, "asymmetry": 0.23, "isotope": "17O", "quadrupole_coupling_size_MHz": 5.85, "highest_NQR_line_MHz": 1.74}, "O3": {"Vzz_1e21_V_per_m2": 9.21, "asymmetry": 0.19, "isotope": "17O", "quadrupole_coupling_size_MHz": 5.7, "highest_NQR_line_MHz": 1.7}, "O4": {"Vzz_1e21_V_per_m2": 10.3, "asymmetry": 0.25, "isotope": "17O", "quadrupole_coupling_size_MHz": 6.35, "highest_NQR_line_MHz": 1.88}, "O5": {"Vzz_1e21_V_per_m2": 10.2, "asymmetry": 0.3, "isotope": "17O", "quadrupole_coupling_size_MHz": 6.29, "highest_NQR_line_MHz": 1.85}, "O6": {"Vzz_1e21_V_per_m2": 12.8, "asymmetry": 0.44, "isotope": "17O", "quadrupole_coupling_size_MHz": 7.95, "highest_NQR_line_MHz": 2.31}, "O7": {"Vzz_1e21_V_per_m2": 6.03, "asymmetry": 0.17, "isotope": "17O", "quadrupole_coupling_size_MHz": 3.73, "highest_NQR_line_MHz": 1.11}, "O8": {"Vzz_1e21_V_per_m2": 7.71, "asymmetry": 0.05, "isotope": "17O", "quadrupole_coupling_size_MHz": 4.77, "highest_NQR_line_MHz": 1.43}, "O9": {"Vzz_1e21_V_per_m2": 5.54, "asymmetry": 0.19, "isotope": "17O", "quadrupole_coupling_size_MHz": 3.43, "highest_NQR_line_MHz": 1.02}}}, "ground_state": {"method": "r²SCAN", "program": "dft", "energy_above_hull_meV_per_atom": 0, "magnetic_order": "none"}, "notes_on_the_results": {"notes": ["Where the asymmetry is near 1, Vzz's sign and axis say little."]}, "run_times": {"this_property": ["r²SCAN single point with electric field gradients (56 atoms, 50 k-points): 29 s on 16 vCPUs (AMD EPYC)."]}}